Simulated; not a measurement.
{"formula": "C12H7BrCl2O3S", "space_group": "P-1", "property": "effective masses", "method": {"name": "r²SCAN+rVV10 without spin–orbit coupling or phonons, as the bare bands' conductivity masses, averaged over each edge's carriers at 300 K", "program": "The DFT code and BoltzTraP2 26.3.1"}, "notes": ["A carrier's mass is the harmonic mean over directions.", "The distance to the next band is the least at one k-point, among the states within 0.1 eV of the edge.", "A density-of-states mass gives the effective density of states at 300 K, and can lie under the conductivity mass where a band isn't parabolic.", "Values are capped at 50 mₑ. A heavier mass is only rough, and the interpolation's noise can make it far too light.", "Coordinates of k are in the reciprocal axes of the conventional cell.", "The remaining notes are on the crystal's structure and ground state.", "In a crystal of molecules, the gap in r²SCAN+rVV10 was typically 35 to 45% narrower than by G₀W₀ in our tests."], "structure": {"cell": {"a": 7.178, "b": 8.354, "c": 10.984, "alpha": 95.35, "beta": 98.42, "gamma": 95.88}, "sites": [["C", "2i", 0.0009, 0.2246, 0.4715], ["C", "2i", 0.0283, 0.0937, 0.2729], ["C", "2i", 0.0813, 0.8329, 0.6491], ["C", "2i", 0.1884, 0.2086, 0.5172], ["C", "2i", 0.2166, 0.0786, 0.3181], ["C", "2i", 0.2294, 0.4611, 0.9575], ["C", "2i", 0.2296, 0.3028, 0.906], ["C", "2i", 0.2977, 0.135, 0.4395], ["C", "2i", 0.3064, 0.5123, 0.08], ["C", "2i", 0.3109, 0.1936, 0.9789], ["C", "2i", 0.3845, 0.4012, 0.1523], ["C", "2i", 0.3871, 0.2422, 0.1018], ["H", "2i", 0.0308, 0.9511, 0.8221], ["H", "2i", 0.1683, 0.2661, 0.8102], ["H", "2i", 0.2278, 0.8199, 0.6822], ["H", "2i", 0.2499, 0.2528, 0.6117], ["H", "2i", 0.305, 0.6362, 0.1182], ["H", "2i", 0.3176, 0.0702, 0.9413], ["H", "2i", 0.4444, 0.1227, 0.4736], ["O", "2i", 0.2305, 0.9009, 0.1134], ["O", "2i", 0.4786, 0.1368, 0.1741], ["O", "2i", 0.4972, 0.9083, 0.2873], ["S", "2i", 0.3534, 0.9858, 0.2192], ["Br", "2i", 0.1483, 0.6705, 0.4246], ["Cl", "2i", 0.1343, 0.5998, 0.8663], ["Cl", "2i", 0.4839, 0.4619, 0.3045]], "relaxed_in": "r²SCAN+rVV10", "starting_structure": "a measured one from the Crystallography Open Database"}, "values": {"electron_mass_mₑ": 11, "electron_masses_by_direction_mₑ": {"at 22° from [10−1]": 6.2, "at 18° from [1−11]": 16, "at 23° from the normal to the ac plane": 21}, "electron_density_of_states_mass_mₑ": 6.7, "effective_density_of_conduction_states_at_300_K_per_cm3": 4.3e+20, "conduction_bottom_at": "zone-boundary point k = (0.5, 0, −0.5)", "distance_to_the_next_conduction_band_eV": 0.03, "hole_mass_mₑ": 4.9, "hole_masses_by_direction_mₑ": {"along a": 1.7, "at 7° from b": "over 50", "normal to the ab plane": "over 50"}, "hole_density_of_states_mass_mₑ": 7.3, "effective_density_of_valence_states_at_300_K_per_cm3": 4.9e+20, "valence_top_at": "zone-boundary point k = (0.5, −0.5, 0)", "distance_to_the_next_valence_band_eV": 0.08}, "ground_state": {"method": "r²SCAN+rVV10", "program": "dft", "energy_above_hull_meV_per_atom": 291, "magnetic_order": "none"}, "notes_on_the_results": {"notes": ["Holes, whose edge lies at the zone-boundary point k = (0.5, −0.5, 0): 1.68 mₑ along a, 92 at 7° from b and 2400 normal to the ab plane, with a harmonic mean of 4.94. Their density-of-states mass, with all bands and valleys, is 7.27 mₑ. At the edge's own wavevector, the next band lies 0.25 eV lower. Among the states within 0.1 eV of the edge, that vertical distance falls to about 0.08 eV."], "on_the_method": {"known_error": "We have no test on crystals of molecules or on bands as narrow as its electrons' and holes', whose masses depend strongly on the functional, and whose real carriers often hop as small polarons."}}, "run_times": {"this_property": ["r²SCAN+rVV10 single point with band energies, 4 runs (52 atoms, 18 k-points): from 35 s (bands at 46 k-points) to 3.0 min (bands at 320 k-points) on 16 vCPUs (Intel Xeon), summing to 6.4 min.", "BoltzTraP2, band interpolation and Boltzmann transport (52 atoms, 5 bands, 302 irreducible k-points): 2 s on 4 vCPUs (Intel Xeon).", "Together these used 1.7 vCPU-hours."]}}